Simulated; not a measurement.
{"formula": "CdZnSe2", "space_group": "P-4m2", "property": "band gap", "method": {"name": "HSE06, without phonons or spin–orbit coupling, but for the values that name the coupling", "program": "dft", "known_error": "In our tests on 150 semiconductors to which it gave 1 to 4 eV, HSE06 missed the measured gap by 0.3 eV on average, and was up to about 1 eV too narrow in ionic ones."}, "notes": ["The change that spin–orbit coupling makes to the gap is from HSE06 made self-consistent with it.", "In our tests on 16 gaps under 4 eV, HSE06 with the coupling was 0.2 eV narrower than measured on average, and it can be 1 eV narrower in an ionic crystal."], "structure": {"cell": {"a": 4.125, "c": 5.937}, "sites": [["Cd", "1a", 0, 0, 0], ["Zn", "1c", 0.5, 0.5, 0.5], ["Se", "2g", 0, 0.5, 0.2739]], "relaxed_in": "r²SCAN+rVV10", "starting_structure": "a calculated one from the Materials Project"}, "values": {"band_gap_eV": 1.84, "gap_type": "direct", "valence_top_at": "Γ", "conduction_bottom_at": "Γ", "least_direct_gap_eV": 1.84, "band_gap_with_spin_orbit_eV": 1.7, "least_direct_gap_with_spin_orbit_eV": 1.7}, "measured": ["Measured on ZnCdSe2 (alloy, F-43m): band gap 2.1 eV (experimental value quoted from Adachi's 2009 compilation)."], "ground_state": {"method": "r²SCAN+rVV10", "program": "dft", "energy_above_hull_meV_per_atom": 14, "band_gap_eV": 1.3, "magnetic_order": "none"}, "notes_on_the_results": {"notes": ["The remaining notes are on the crystal's structure and ground state.", "Another structure of this formula, one built by analogy in space group I-42d, lies 10 meV per atom below the crystal."]}, "run_times": {"this_property": ["HSE06 single point (4 atoms, 245 k-points): 55 s on 16 vCPUs (Intel Xeon).", "r²SCAN+SOC single point with band energies (4 atoms, 64 k-points, with a search for the band edges): 33 s on 16 vCPUs (AMD EPYC).", "HSE06+SOC single point (4 atoms, 245 k-points): 3.3 min on 16 vCPUs (AMD EPYC).", "r²SCAN single point, 2 runs (4 atoms): 7 s (96 k-points) and 11 s (392 k-points) on 4 vCPUs (AMD EPYC).", "r²SCAN single point with band energies, 2 runs (4 atoms, 96 k-points): 5 s (bands at 3 k-points) and 10 s (bands at 78 k-points) on 4 vCPUs (Intel Xeon).", "Together these used 78 vCPU-minutes."]}}